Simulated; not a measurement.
{"formula": "Ba4Ir3NbO12", "space_group": "R-3m", "property": "relaxed structure and formation energy", "method": {"name": "r²SCAN", "program": "our DFT code", "known_error": "On oxides and halides in our tests, it missed measured formation enthalpies by 0.07 eV per atom and volumes by 1% on average. Its competing phases and elements may have used any of our builds. Put on one zero, their energies agreed within 0.13 meV per atom in nine of ten, but about one magnetic run in fifty ended in another state."}, "notes": ["A learned potential took the relaxation's first steps, and DFT finished it. No distortion of lower symmetry was looked for, except any that an order of spins or orbitals brings, so the crystal may be unstable against one.", "The values with spin–orbit coupling rest on a further run, with no atom moved. All the others leave it out. In our tests on six compounds, our DFT code and VASP differed by 0.01 eV per atom on average in the coupling's effect on the formation energy.", "The hull is built from a list of measured and predicted phases of these elements, in the same method. Most of those were relaxed by a learned potential and then loosely by DFT, which in a few left the potential's cell as it was.", "In our tests the cohesive energies of 22 transition metals missed by 0.4 eV per atom on average, and a compound carries its elements' errors in proportion.", "A label such as Ba1 counts that element's sites, in the structure's order.", "The formation energy is relative to bcc Ba, fcc Ir, bcc Nb and O₂ molecules.", "Our list of phases has no other structure of this formula, so none was compared."], "caution": "Some of these results are doubtful; see the notes after them.", "values": {"formation_energy_eV_per_atom": -2.249, "energy_above_hull_meV_per_atom": 0, "cohesive_energy_eV_per_atom": 5.75, "band_gap_eV": 0.28, "gap_is_direct": false, "least_direct_gap_eV": 0.72, "density_g_per_cm3": 8.48, "volume_Å3_per_atom": 13.81, "magnetic_order": "none", "formation_energy_with_spin_orbit_eV_per_atom": -2.26, "band_gap_with_spin_orbit_eV": 0.36, "least_direct_gap_with_spin_orbit_eV": 0.66, "dimensions_of_bonding": 3, "is_polar": false, "nearest_neighbours_Å": {"Nb–O": 1.99, "Ir–O": 2.03, "Ba–O": 2.77}, "neighbours": {"Ba1": "12 O (3 at 2.77, 6 at 2.90 and 3 at 3.01 Å) [BaO₁₂ cuboctahedron]", "Ba2": "12 O (9 at 2.90 and 3 at 3.05 Å) [BaO₁₂ anticuboctahedron]", "Ir1": "6 O at 2.03 Å and 2 Ir at 2.51 Å [IrO₆ octahedron, angles 86 to 94°]", "Ir2": "6 O at 2.04 Å and 1 Ir at 2.51 Å [IrO₆ octahedron, angles 86 to 92°]", "Nb": "6 O at 1.99 Å [NbO₆ octahedron]", "O1": "2 Ir at 2.03 and 2.04 Å (76° apart) and 4 Ba (1 at 2.77 and 3 at 2.90 Å)", "O2": "1 Nb at 1.99 Å, 1 Ir at 2.04 Å (Nb–O–Ir 179°) and 4 Ba (2 at 2.90, 1 at 3.01 and 1 at 3.05 Å)"}, "shortest_distances_of_other_pairs_Å": {"Ba–Ir": 3.46, "Ba–Nb": 3.61, "Ba–Ba": 3.96}, "lowest_mixture_of_other_formulas": [{"formula": "Ba3Ir2NbO9", "space_group": "P6_3/mmc", "share_of_atoms": 0.75, "formation_energy_eV_per_atom": -2.37, "structure_is_by_analogy": true}, {"formula": "BaIrO3", "space_group": "Pnma", "share_of_atoms": 0.25, "formation_energy_eV_per_atom": -1.826, "structure_is_from": "our own calculations"}], "energy_above_that_mixture_meV_per_atom": -15}, "structure": {"cell": {"a": 5.784, "c": 28.605}, "sites": [["Ba", "6c", 0, 0, 0.2143], ["Ba", "6c", 0, 0, 0.3707], ["Ir", "3a", 0, 0, 0], ["Ir", "6c", 0, 0, 0.0877], ["Nb", "3b", 0, 0, 0.5], ["O", "18h", 0.1599, 0.8401, 0.9563], ["O", "18h", 0.1637, 0.8363, 0.5394]], "relaxed_in": "r²SCAN", "before_relaxation": {"source": "a guess, made by putting other elements into another crystal's structure, and relaxing or resizing it with learned potentials", "space_group": "R-3m", "cell": {"a": 5.794, "c": 28.54}, "sites": [["Ba", "6c", 0, 0, 0.2138], ["Ba", "6c", 0, 0, 0.3706], ["Ir", "3a", 0, 0, 0], ["Ir", "6c", 0, 0, 0.0875], ["Nb", "3b", 0, 0, 0.5], ["O", "18h", 0.1606, 0.8394, 0.9564], ["O", "18h", 0.1632, 0.8368, 0.5396]]}}, "notes_on_the_results": {"notes": ["With a gap as narrow as this crystal's, r²SCAN can put the wrong valley lowest, as it does in Ge.", "Through its 12 O, Ba1 shares faces with 7 Ba, 4 Ir and 3 Nb, and corners with 9 Ba and 3 Ir. Through its 12 O, Ba2 shares faces with 7 Ba, 6 Ir and 1 Nb, and corners with 9 Ba and 3 Ir. Through its 6 O, Ir1 shares faces with 6 Ba and 2 Ir, and corners with 6 Ba. Through its 6 O, Ir2 shares faces with 7 Ba and 1 Ir, and corners with 3 Ba and 3 Nb. Through its 6 O, Nb shares faces with 8 Ba, and corners with 6 Ir.", "The BaIrO₃ in the mixture lies 11 meV per atom below a measured form, which is in space group C2/m (COD 4124001).", "The relaxed crystal is itself among the listed phases, one built by analogy with a form of Ba₄Ru₃NbO₁₂.", "No moments survive from a start with parallel spins.", "The band gap is indirect, from the zone-boundary point k = (0, 0.5, 1) to Γ. The least direct gap lies at the zone-boundary point k = (0, 0.5, 1). Here k is in the reciprocal axes of the conventional cell.", "In r²SCAN, a gap as narrow as this crystal's is often half the real one, or less."]}, "run_times": {"relaxation_and_ground_state": ["The learned potential PET-MAD, first guess at the structure, which DFT may not use (20 atoms): 10 s on 4 vCPUs (Intel Xeon).", "Our DFT code, r²SCAN single point, 6 runs (20 atoms): from 10 s (64 k-points, light settings) to 23 s (196 k-points) on 4 vCPUs (AMD EPYC), summing to 99 s.", "Our DFT code, r²SCAN relaxation (20 atoms, 64 k-points, 6 steps): 10 s on 16 vCPUs (AMD EPYC).", "Our DFT code, r²SCAN single point with band energies (20 atoms, 108 k-points, bands at 69 k-points): 13 s on 16 vCPUs (AMD EPYC).", "Our DFT code, r²SCAN single point with band energies (20 atoms, 108 k-points, bands at 8 k-points): 17 s on 4 vCPUs (AMD EPYC).", "Our DFT code, r²SCAN+SOC single point with band energies (20 atoms, 49 k-points, bands at 10 k-points): 11 s on 16 vCPUs (AMD EPYC).", "Together these used 17 vCPU-minutes."]}}